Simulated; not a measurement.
{"formula": "Ti2TaMn2", "space_group": "Cmcm", "property": "Bader charges", "method": {"name": "r²SCAN, with Bader's analysis of the density", "program": "our DFT code", "known_error": "In our tests on over 100 crystals, our DFT code's and VASP's mean charges of an element differed by 0.01 e in the median, and by about 0.3 e at most, in perchlorates, where our DFT code's match a calculation with all the electrons."}, "notes": ["Sites are numbered by element in the order of the structure's list, and are given only where an element's atoms differ by 0.05 e or more.", "A Bader charge is not an oxidation state: in a salt it's usually smaller, and in an alloy it also counts how the atoms share the space.", "Our own script averages the atoms' charges, and gives any maximum of the density on a bond between two like atoms of a non-metal or metalloid to those atoms.", "Electrons between the atoms, as in an electride, count as an atom's unless the density has a maximum there.", "The values leave out spin–orbit coupling.", "The remaining notes are on the crystal's structure and ground state.", "r²SCAN can give a metal moments that are too large, or that the real one lacks, and can choose the wrong order."], "caution": "The crystal's structure or ground state is in some doubt; see the notes after the results.", "values": {"mean_charges_e": {"Ti": 1.0, "Ta": 0.24, "Mn": -1.12}, "charges_of_unlike_sites_e": {"Ti1": 1.21, "Ti2": 0.78, "Mn1": -1.04, "Mn2": -1.19}, "mean_basin_volumes_Å3": {"Ti": 10.9, "Ta": 17.2, "Mn": 16.1}}, "structure": {"cell": {"a": 3.029, "b": 21.444, "c": 4.38}, "sites": [["Ti", "4c", 0, 0.0471, 0.25], ["Ti", "4c", 0, 0.2366, 0.25], ["Ta", "4c", 0, 0.8572, 0.25], ["Mn", "4c", 0, 0.4521, 0.25], ["Mn", "4c", 0, 0.6459, 0.25]], "relaxed_in": "r²SCAN", "starting_structure": "a calculated one from the Alexandria database"}, "ground_state": {"method": "r²SCAN", "program": "our DFT code", "energy_above_hull_meV_per_atom": 22, "magnetic_order": "ferromagnetic", "kind_of_order_is_decided_in_this_method": false}, "notes_on_the_results": {"notes": ["The remaining notes are on the crystal's structure and ground state.", "The magnetic order is undecided, since the lowest states are too close to rank with confidence."]}, "run_times": {"this_property": ["Our DFT code, r²SCAN single point with Bader charges (10 atoms, 720 k-points, spin-polarised): 75 s on 16 vCPUs (AMD EPYC)."]}}